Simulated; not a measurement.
{"formula": "La2Rh2Sn3", "space_group": "C2/m", "property": "relaxed structure and formation energy", "method": {"name": "r²SCAN", "program": "dft", "known_error": "On alloys and other crystals with few anions or none in our tests, it missed measured formation enthalpies by 0.05 eV per atom and volumes by 1.5% on average. Its competing phases and elements may have used any of our builds. Put on one zero, their energies agreed within 0.13 meV per atom in nine of ten, but about one magnetic run in fifty ended in another state."}, "notes": ["A learned potential took the relaxation's first steps, and DFT finished it. No distortion of lower symmetry was looked for, except any that an order of spins or orbitals brings, so the crystal may be unstable against one.", "The values with spin–orbit coupling rest on a further run, with no atom moved. All the others leave it out.", "The hull is built from a list of measured and predicted phases of these elements, in the same method. Most of those were relaxed by a learned potential and then loosely by DFT, which in a few left the potential's cell as it was.", "In our tests the cohesive energies of 22 transition metals missed by 0.4 eV per atom on average, and a compound carries its elements' errors in proportion.", "The states at the Fermi level are averaged over about 0.1 eV.", "A label such as Sn1 counts that element's sites, in the structure's order.", "The formation energy is relative to double hcp La, fcc Rh and grey Sn.", "Our list of phases has no other structure of this formula, so none was compared.", "r²SCAN puts grey tin, the reference for Sn, about 0.1 eV per atom too far below white tin, the metal (against the real difference in Mehl et al., arXiv:2010.07168). So a metal's formation energy can be about 0.1 eV too high for each Sn atom, as our fit to measured intermetallics also finds, with a wide scatter. That changes its energy above the hull only where elemental Sn is a competing phase."], "structure": {"cell": {"a": 10.875, "b": 4.46, "c": 7.485, "beta": 115}, "sites": [["La", "4i", 0.354, 0, 0.2105], ["Rh", "4i", 0.3637, 0, 0.7819], ["Sn", "2a", 0, 0, 0], ["Sn", "4i", 0.1302, 0, 0.4465]], "relaxed_in": "r²SCAN", "before_relaxation": {"source": "a calculated one from the Alexandria database", "space_group": "C2/m", "cell": {"a": 10.841, "b": 4.503, "c": 7.478, "beta": 114.6}, "sites": [["La", "4i", 0.3537, 0, 0.2107], ["Rh", "4i", 0.3639, 0, 0.7854], ["Sn", "2a", 0, 0, 0], ["Sn", "4i", 0.1286, 0, 0.4475]]}}, "values": {"formation_energy_eV_per_atom": -0.779, "energy_above_hull_meV_per_atom": 105, "cohesive_energy_eV_per_atom": 4.85, "band_gap_eV": 0.0, "states_at_fermi_level_per_eV_per_atom": 0.62, "unenhanced_sommerfeld_coefficient_mJ_per_K2_per_mol_of_atoms": 1.47, "density_g_per_cm3": 8.48, "volume_Å3_per_atom": 23.5, "magnetic_order": "none", "formation_energy_with_spin_orbit_eV_per_atom": -0.778, "band_gap_with_spin_orbit_eV": 0.0, "states_at_fermi_level_with_spin_orbit_per_eV_per_atom": 0.62, "dimensions_of_bonding": 3, "is_polar": false, "nearest_neighbours_Å": {"Rh–Sn": 2.71, "La–Rh": 3.05}, "neighbours": {"La": "4 Rh (1 at 3.05, 1 at 3.25 and 2 at 3.27 Å), 8 Sn at 3.35 to 3.56 Å and 2 La at 3.74 Å", "Rh": "5 Sn (1 at 2.71, 2 at 2.79 and 2 at 2.83 Å) and 4 La (1 at 3.05, 1 at 3.25 and 2 at 3.27 Å)", "Sn1": "4 Rh at 2.79 Å, 2 Sn at 3.03 Å and 6 La (4 at 3.48 and 2 at 3.49 Å)", "Sn2": "3 Rh (1 at 2.71 and 2 at 2.83 Å), 4 Sn (1 at 3.03, 1 at 3.25 and 2 at 3.26 Å) and 5 La (2 at 3.35, 2 at 3.55 and 1 at 3.56 Å)"}, "shortest_distances_of_other_pairs_Å": {"Rh–Rh": 3.36}, "lowest_mixture_of_other_formulas": [{"formula": "LaRhSn2", "space_group": "Cmcm", "share_of_atoms": 0.571, "formation_energy_eV_per_atom": -0.844, "structure_is_from": "the Materials Project"}, {"formula": "LaRhSn", "space_group": "P-62m", "share_of_atoms": 0.429, "formation_energy_eV_per_atom": -0.937, "structure_is_from": "the Materials Project"}], "energy_above_that_mixture_meV_per_atom": 105}, "notes_on_the_results": {"notes": ["No lower state came from starting with parallel or opposed spins."]}, "run_times": {"relaxation_and_ground_state": ["The learned potential PET-MAD, first guess at the structure, which DFT may not use (7 atoms): 11 s on 4 vCPUs (AMD EPYC).", "r²SCAN single point, 10 runs (7 atoms): from 9 s (200 k-points, light settings) to 24 s (200 k-points, spin-polarised, light settings) on 4 vCPUs (AMD EPYC), summing to 2.5 min.", "r²SCAN single point, 4 runs (14 atoms, spin-polarised, light settings): from 14 s (96 k-points) to 18 s (120 k-points) on 16 vCPUs (AMD EPYC), summing to 62 s.", "r²SCAN relaxation (7 atoms, 240 k-points, 7 steps): 13 s on 16 vCPUs (AMD EPYC).", "r²SCAN single point with band energies (7 atoms, 288 k-points, bands at 386 k-points): 13 s on 16 vCPUs (AMD EPYC).", "r²SCAN single point with density of states (7 atoms, 108 k-points, 864-point k-mesh for the density of states): 10 s on 16 vCPUs (AMD EPYC).", "r²SCAN+SOC single point with density of states (7 atoms, 108 k-points, 864-point k-mesh for the density of states): 29 s on 16 vCPUs (AMD EPYC).", "Together these used 45 vCPU-minutes."]}}